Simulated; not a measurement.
{"formula": "FePtCl6·6H2O", "space_group": "P-1", "property": "effective masses", "method": {"name": "r²SCAN+U+rVV10 without spin–orbit coupling or phonons, as the bare bands' conductivity masses, averaged over each edge's carriers at 300 K", "program": "The DFT code and BoltzTraP2 26.3.1"}, "notes": ["A carrier's mass is the harmonic mean over directions.", "The distance to the next band is the least at one k-point, among the states within 0.1 eV of the edge.", "A density-of-states mass is that of one band with both spins which would hold as many carriers.", "Spin–orbit coupling on its heavy atoms can change the masses markedly.", "The moments are held in their order, which a real crystal may have lost at 300 K. Another order, even of nearly the same energy, can halve or double a heavy mass.", "Values are capped at 50 mₑ. A heavier mass is only rough, and the interpolation's noise can make it far too light.", "These masses can depend strongly on the U, and with the same U two codes differed by a quarter in one of our tests. Real carriers in such a crystal may hop as small polarons, which are left out.", "Coordinates of k are in the reciprocal axes of the conventional cell.", "The remaining notes are on the crystal's structure and ground state.", "The crystal's structure is within 0.1 Å of space group R-3.", "In our tests on oxides, the gap in r²SCAN with a U missed measured ones by 0.5 eV on average, and was about as often too wide as too narrow.", "r²SCAN+U+rVV10 can choose the wrong magnetic order, or give one to a crystal that really has none.", "With a U, an order of the d orbitals can distort a crystal far more than it really does."], "caution": "Some of these results are doubtful; see the notes after them.", "values": {"electron_mass_mₑ": "over 50", "electron_masses_by_direction_mₑ": {"at 18° from a": 44, "at 18° from [01−1]": 48, "at 20° from [111]": "over 50"}, "electron_density_of_states_mass_mₑ": 29, "effective_density_of_conduction_states_at_300_K_per_cm3": 3.8e+21, "conduction_bottom_at": "zone-boundary point k = (0.5, −0.5, 0)", "distance_to_the_next_conduction_band_of_its_spin_eV": 0.0, "distance_to_the_conduction_bottom_of_the_other_spin_eV": 0.0, "hole_mass_mₑ": "over 50", "hole_masses_by_direction_mₑ": {"at 19° from a": "over 50", "at 19° from the normal to the ac plane": "over 50", "at 5° from c": "over 50"}, "hole_density_of_states_mass_mₑ": 18, "effective_density_of_valence_states_at_300_K_per_cm3": 2e+21, "valence_top_at": "zone-boundary point k = (0.5, −0.5, 0.5)", "distance_to_the_next_valence_band_of_its_spin_eV": 1.88, "distance_to_the_valence_top_of_the_other_spin_eV": 1.5}, "structure": {"cell": {"a": 6.886, "b": 6.915, "c": 6.921, "alpha": 95.68, "beta": 95.24, "gamma": 95.72}, "sites": [["Fe", "1a", 0, 0, 0], ["Pt", "1h", 0.5, 0.5, 0.5], ["O", "2i", 0.0522, 0.8881, 0.7181], ["O", "2i", 0.1067, 0.2893, 0.9507], ["O", "2i", 0.2894, 0.9477, 0.1085], ["H", "2i", 0.0561, 0.1612, 0.3805], ["H", "2i", 0.1541, 0.8011, 0.7052], ["H", "2i", 0.1583, 0.3861, 0.0598], ["H", "2i", 0.1961, 0.3005, 0.8503], ["H", "2i", 0.3007, 0.8546, 0.2044], ["H", "2i", 0.3882, 0.0579, 0.1515], ["Cl", "2i", 0.2076, 0.5793, 0.3465], ["Cl", "2i", 0.3409, 0.2076, 0.5754], ["Cl", "2i", 0.4229, 0.6539, 0.7937]], "relaxed_in": "r²SCAN+U+rVV10 (U = 2.5 eV on Fe)", "starting_structure": "a calculated one from the Materials Project"}, "ground_state": {"method": "r²SCAN+U+rVV10", "program": "dft", "energy_above_hull_meV_per_atom": 0, "magnetic_order": "ferromagnetic", "kind_of_order_is_decided_in_this_method": false}, "notes_on_the_results": {"notes": ["Electrons, whose edge lies at the zone-boundary point k = (0.5, −0.5, 0): 44.3 mₑ at 18° from a, 48.0 at 18° from [01−1] and 63 at 20° from [111], with a harmonic mean of 51. Their density-of-states mass, that of one band with both spins which would hold as many carriers as all their valleys do, is 28.6 mₑ. At the edge's own wavevector, the next band of its spin lies 0.04 eV higher. Among the states within 0.1 eV of the edge, that vertical distance falls to zero. The other spin's edge lies at about the same level.", "The valence band comes within 0.02 eV of its top at the zone-boundary point k = (0.5, −0.5, 0) too.", "Holes, whose edge lies at the zone-boundary point k = (0.5, −0.5, 0.5): 130 mₑ at 19° from a, 250 at 19° from the normal to the ac plane and 960 at 5° from c, with a harmonic mean of 240. Their band comes within 0.02 eV of that edge at the zone-boundary point k = (0.5, −0.5, 0), where the gap counts as direct. Their density-of-states mass, that of one band with both spins which would hold as many carriers as all their valleys do, is 18.4 mₑ. At the edge's own wavevector, the next band of its spin lies 1.93 eV lower. Among the states within 0.1 eV of the edge, that vertical distance falls to about 1.88 eV. The other spin's edge lies about 1.50 eV lower.", "The gap of these bands, 0.91 eV, is well under HSE06's, 1.58, but HSE06 can overstate the gaps of such compounds, so either may be the nearer.", "The remaining notes are on the crystal's structure and ground state.", "The crystal's relaxation began in space group R-3 with 26 atoms in the primitive cell, and didn't keep that symmetry.", "The magnetic order is undecided, since the lowest states are too close to rank with confidence."], "on_the_method": {"known_error": "We have no test on magnets or on crystals of molecules or on bands as narrow as its electrons' and holes', whose masses depend strongly on the functional and the U, and whose real carriers often hop as small polarons."}}, "run_times": {"this_property": ["r²SCAN+U+rVV10 single point with band energies, 5 runs (26 atoms, 128 k-points, spin-polarised): from 14 s (bands at 2 k-points) to 87 s (bands at 320 k-points) on 16 vCPUs, summing to 3.5 min.", "BoltzTraP2, band interpolation and Boltzmann transport (26 atoms, 5 bands, 183 irreducible k-points): 3 s on 4 vCPUs (Intel Xeon).", "Together these used 56 vCPU-minutes."]}}